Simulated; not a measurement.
{"formula": "CsPaO3", "space_group": "Pm-3m", "property": "band gap", "method": {"name": "HSE06, without phonons or spin–orbit coupling, but for the values that name the coupling", "program": "dft", "known_error": "In our three tests on gaps that end in an empty f level, HSE06 without spin–orbit coupling lay 0 to 1.1 eV above the measured optical gap."}, "notes": ["The change that spin–orbit coupling makes to the gap is from HSE06 made self-consistent with it.", "The remaining notes are on the crystal's structure and ground state.", "Few compounds of Pa have been made, so a missing competing phase is likelier than usual."], "caution": "The crystal's structure or ground state is in some doubt; see the notes after the results.", "values": {"band_gap_eV": 4.78, "gap_type": "indirect", "valence_top_at": "Γ", "conduction_bottom_at": "R", "least_direct_gap_eV": 4.92, "least_direct_gap_at": "Γ", "band_gap_with_spin_orbit_eV": 4.04, "least_direct_gap_with_spin_orbit_eV": 4.47}, "structure": {"cell": {"a": 4.43}, "sites": [["Cs", "1a", 0, 0, 0], ["Pa", "1b", 0.5, 0.5, 0.5], ["O", "3c", 0, 0.5, 0.5]], "relaxed_in": "r²SCAN", "starting_structure": "a calculated one from the Materials Project"}, "ground_state": {"method": "r²SCAN", "program": "dft", "energy_above_hull_meV_per_atom": 5, "band_gap_eV": 3.21, "band_gap_with_spin_orbit_eV": 2.55, "magnetic_order": "none"}, "notes_on_the_results": {"notes": ["The remaining notes are on the crystal's structure and ground state.", "The crystal lies 5 meV per atom above another structure of this formula, one from our own calculations in space group Fd-3m."]}, "run_times": {"this_property": ["HSE06 single point with band energies (5 atoms, 54 k-points, bands at 2 k-points): 13 s on 16 vCPUs (AMD EPYC).", "HSE06 single point (5 atoms, 54 k-points): 4 s on 16 vCPUs (AMD EPYC).", "HSE06+SOC single point (5 atoms, 54 k-points): 16 s on 16 vCPUs (AMD EPYC).", "Together these used 8.8 vCPU-minutes."]}}